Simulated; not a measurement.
{"formula": "Zr2IrSi", "space_group": "Amm2", "property": "optical response and colour of a metal", "method": {"name": "r²SCAN", "program": "dft", "known_error": "In our tests on 21 metals, its reflectance near 633 nm missed the measured one by 4 percentage points in the median, but by 19 to 28 in copper, TiN and AuAl₂, and in an earlier test by 38 in VN."}, "notes": ["The spectrum is that of independent particles, without local fields or spin–orbit coupling. The free electrons' damping isn't calculated, but taken as 0.1 eV. The transitions between bands are smeared by 0.1 eV, and their lifetimes, which would smooth peaks and dips, are left out.", "A reflectance is a flat surface's at normal incidence, and the colour is that of its mirror reflection in daylight. They and ε are means over polarisations. The film is free-standing and has that mean ε, and the sunlight is AM1.5G. The sphere is far smaller than the wavelength, and a value for a range is a mean over photon energy.", "The lowest plasmon is taken as the first energy at which ε₁ rises through zero with an ε₂ under 2, or under 5 if that zero is sharp. The strongest peak of energy loss can lie far higher. Over 8 eV ε₁ often grazes zero, so the plasmon can be many eV wide, and another zero could have counted. Its energy hasn't been tested against measurement."], "structure": {"cell": {"a": 3.918, "b": 3.738, "c": 10.125}, "sites": [["Zr", "2a", 0, 0, 0], ["Zr", "2b", 0.5, 0, 0.2853], ["Ir", "2a", 0, 0, 0.7282], ["Si", "2b", 0.5, 0, 0.5652]], "relaxed_in": "r²SCAN", "starting_structure": "a calculated one from the Alexandria database"}, "values": {"unscreened_plasma_energy_of_free_electrons_eV": 3.86, "least_unscreened_plasma_energy_over_polarisations_eV": 3.34, "polarisation_of_plasmon_and_onset": "along b", "lowest_plasmon_eV": 16.62, "interband_onset_eV": null, "reflectance_percent": {"450 nm": 49, "550 nm": 58, "633 nm": 62, "650 nm": 62}, "permittivity_at_633_nm": {"ε1": -3.6, "ε2": 30}, "interband_ε2": {"0.5 eV": 57, "0.75 eV": 36, "1 eV": 32, "1.25 eV": 30, "1.5 eV": 38, "2 eV": 28, "3 eV": 15, "5 eV": 11}, "plasmonic_quality_−ε1/ε2_at_633_nm": 0.12, "colour_CIELAB": {"L*": 81, "a*": -1, "b*": 8, "C*": 8}, "sunlight_absorbed_by_an_opaque_piece_percent": 41, "daylight_through_a_10_nm_film_percent": 19, "width_of_hyperbolic_range_eV": 0.0, "absorption_of_a_small_sphere_in_water_um2_per_um3": {"400 to 700 nm": 14, "700 to 1350 nm": 3.6}, "mean_interband_ε2_from_800_to_2500_nm": 36}, "ground_state": {"method": "r²SCAN", "program": "dft", "energy_above_hull_meV_per_atom": 59, "magnetic_order": "none"}, "notes_on_the_results": {"notes": ["The free electrons' plasma energy is 3.86 eV (3.9 along a, 4.3 along b and 3.3 along c). The plasmon is given for light polarised along b, where the crystal conducts best. That polarisation's ε₁ first rises through zero at 0.75 eV, but with an ε₂ of 40 that is too damped to count as a plasmon. The lowest zero that is sharp, or has little loss, is the plasmon at 16.62 eV.", "Up to 8 eV, the mean ε₂ of the transitions between bands has local peaks of 56 at 0.5 eV and 40 at 1.6 eV. For light polarised along b, the ε₂ of the transitions between bands is already over 1 at 0.3 eV, the lowest energy that is looked at, so no onset is given. A clear window, in which it stays under 1 just above the plasmon, is looked for only where the plasmon lies under 5 eV.", "At 633 nm, depending on the polarisation, it reflects 63% along a, 65% along b and 58% along c, a contrast of 7 points.", "The absorption of a small sphere of it in water has no strong, clear peak between 0.5 and 5 eV, but rises to 49 μm² per μm³ by 5 eV. The sphere's plasmon needs ε₁ near −3.5 and a small ε₂.", "From 3.45 eV to 4.71 eV, ε₁ is negative for one polarisation and positive for another, and that is the widest of several such stretches. But to count as hyperbolic it has to be larger in size than ε₂ in both, and no such range is 0.05 eV wide. Within that stretch it comes nearest at 4.28 eV, where ε is −0.67 + 12i along a, −1.5 + 13i along b and 1.6 + 13i along c."]}, "run_times": {"this_property": ["r²SCAN single point with independent-particle optics (4 atoms, 864 k-points, 432-point k-mesh for the optics, 62 bands, k·p interpolation between the k-points): 40 s on 4 vCPUs (AMD EPYC)."]}}